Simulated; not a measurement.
{"formula": "Ag2BiZnF8", "space_group": "P2/m", "property": "electronic permittivity and Born charges", "method": {"name": "HSE06 perturbation theory, with the ions held, on the structure from r²SCAN, in its magnetic order", "program": "dft", "known_error": "In our tests of HSE06 on 15 magnetic insulators, beside four in which it gave no value or didn't finish, the electronic permittivity was typically 6% from the measured one, and no crystal's mean error was much over 10%, except in two compounds of Eu, whose values were 20 and 51% too high, but no tested crystal had a moment on a 4d or 5d metal."}, "notes": ["The indices and the reflectance, at normal incidence, hold well below the gap and above the vibrations, and the polarisability is by Clausius and Mossotti's relation. A single permittivity is a mean over directions, and the single index and the reflectance follow from the mean electronic permittivity. The principal indices are listed lowest first, and the birefringence is their spread.", "Tensors have x along a and y in the plane of a and b, and a Born tensor is that of the atom at its site's listed position, with a row for each direction of the field. An element's sites are numbered in the structure's order.", "The values leave out spin–orbit coupling.", "The remaining notes are on the crystal's structure and ground state.", "r²SCAN can choose the wrong magnetic order, or give one to a crystal that really has none."], "caution": "Some of these results are doubtful; see the notes after them.", "values": {"electronic_permittivity": 5.94, "refractive_index": 2.44, "principal_refractive_indices": [1.595, 1.726, 3.506], "birefringence": 1.911, "reflectance_below_the_gap": 0.175, "electronic_polarisability_Å3_per_formula_unit": 25.1, "electronic_permittivity_tensor": [[2.62, 0, 0.16], [0, 12.3, 0], [0.16, 0, 2.91]], "born_charges_e": [{"site": "Ag", "mean": 2.32, "tensor": [[1.52, 0, 0.04], [0, 3.38, 0], [-0.09, 0, 2.06]]}, {"site": "Bi", "mean": 3.16, "tensor": [[3.97, 0, 0.41], [0, 1.58, 0], [0.67, 0, 3.93]]}, {"site": "Zn", "mean": 2.94, "tensor": [[2.17, 0, 0.33], [0, 4.37, 0], [0.56, 0, 2.26]]}, {"site": "F1", "mean": 0.24, "tensor": [[-1.61, 0, -0.6], [0, 3.87, 0], [-0.6, 0, -1.54]]}, {"site": "F2", "mean": -3.09, "tensor": [[-0.96, 0, -0.41], [0, -7.04, 0], [-0.36, 0, -1.26]]}, {"site": "F3", "mean": -1.26, "tensor": [[-1.0, 0.15, 0.3], [-0.2, -1.59, 0.72], [0.22, -0.42, -1.18]]}]}, "structure": {"cell": {"a": 4.47, "b": 7.002, "c": 5.442, "beta": 96.62}, "sites": [["Ag", "2i", 0, 0.2665, 0], ["Bi", "1g", 0.5, 0, 0.5], ["Zn", "1h", 0.5, 0.5, 0.5], ["F", "2m", 0.0495, 0, 0.2465], ["F", "2n", 0.1122, 0.5, 0.275], ["F", "4o", 0.4127, 0.2672, 0.7218]], "relaxed_in": "r²SCAN", "starting_structure": "a calculated one from the Alexandria database"}, "ground_state": {"method": "r²SCAN", "program": "dft", "energy_above_hull_meV_per_atom": 78, "magnetic_order": "ferromagnetic", "kind_of_order_is_decided_in_this_method": false}, "notes_on_the_results": {"notes": ["Where the gap without exact exchange is narrow or closed, as it is here, HSE06's electronic permittivity can be far off. In our test on PbS, as HSE06 relaxed it, it was 24% too low.", "The structure's stability wasn't tested in HSE06. In PBEsol+U a vibration at Γ is imaginary, at 365i cm⁻¹.", "The remaining notes are on the crystal's structure and ground state.", "The magnetic order is undecided, since the lowest states are too close to rank with confidence.", "The gap depends on the order: in r²SCAN and on the same k-points, another state, with opposed spins and no net moment, has a gap that is 0.10 eV wider.", "Without a U, the gap in r²SCAN of a compound with moments on an open d shell can be several times too narrow."]}, "run_times": {"this_property": ["HSE06 single point (12 atoms, 48 k-points, spin-polarised): 25 s on 16 vCPUs (Intel Xeon).", "HSE06 DFPT permittivity and Born charges with their ground state (12 atoms, 48 k-points, 960-point k-mesh for the field's response in a reduced basis, 18-point k-mesh for the exact exchange in that response, spin-polarised): 54 min on 32 vCPUs (Intel Xeon).", "Together these used 29 vCPU-hours."]}}